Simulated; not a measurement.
{"defect": "a vacancy of O", "passivant": "H and F", "place": "1.6 Å into the amorphous SiO₂ from interface 1, amorphous InGaZnO₄ under amorphous SiO₂", "stack": "amorphous SiO₂ on amorphous InGaZnO₄", "series": ["the passivants of one O vacancy (at O105, a vacancy of O) in a stack of amorphous SiO₂ on amorphous InGaZnO₄, by the passivant", "H and F at the O vacancy of amorphous SiO₂ in a stack of amorphous SiO₂ on amorphous InGaZnO₄, by its depth at interface 1, amorphous InGaZnO₄ under amorphous SiO₂"], "model": "The clean cell has 245 atoms and is 11.0 × 11.0 Å in the plane. It repeats 14 Å of amorphous InGaZnO₄ and 12 Å of amorphous SiO₂, with no vacuum. The periodic stack has 14 Å of amorphous InGaZnO₄ and 12 Å of amorphous SiO₂, with two abrupt interfaces and no hydrogen. Both glasses were melted and quenched together, with walls to keep their cations from mixing, on the learned potential NEP89, and then annealed on the learned potential PET-MAD, while a restraint kept the layers from polarising along the normal. This one was chosen from 8 that r²SCAN relaxed, by their energies, gaps, built-in fields and odd coordinations. r²SCAN aged it by keeping whichever of 644 local disturbances lowered it, and relaxed its atoms and its period at a fixed area. The disorder of so small a cell leaves a built-in field of about 0.6 V/nm in the amorphous SiO₂, in r²SCAN. It is one model of many possible local structures.", "method": "Plane-wave PAW DFT in our DFT code, with waves that fade out about a cutoff of 510 eV and end at 561, the one k-point (¼, ¼, ¼) and 0.01 eV of Gaussian smearing. The meta-GGA r²SCAN and the screened hybrid HSE06 each relaxed all the atoms, at a fixed lattice. The learned potential PET-MAD, which knows no charge, relaxed 56 starts of the bare defect and 58 with the passivant, and proposed their forms. Rough neutral single points, and then the relaxed states' orbitals, suggested which charges could be stable with the Fermi level between about -0.4 and 4.2 eV on HSE06's scale below. No charge past ±4 was tried, nor past ±2 in a cell that differs from the clean one only by an O atom or an added H. r²SCAN relaxed the likeliest forms, and any that were built by rule, with the charge +2, +1 or 0 when bare and +2 or 0 with the passivant. In each charge that the bare defect or the passivated one held, it also relaxed any new form among the lowest two that another learned potential found from those forms and 32 or more distortions. For the bare and the passivated defect that search had two rounds, whose starts and forms are counted together, repeats included. The second had more and other distortions, and handed up to twice as many forms to r²SCAN. HSE06 relaxed the lowest of them, and further starts. Each charge's lowest state was then solved again with a free spin and a search for lower electronic states. A charge counts only if it stays at the defect, and its periodic images are removed by this study's own solution of Komsa and Pasquarello's model for layered dielectrics. The single points are only of the charges that HSE06 holds. So small a cell can't show a shallow level. A layer's band edges are calculated apart, in the same functional on a k-mesh, and lined up by the potential at its inner atoms. They are the bulk material's, and lack a thin layer's confinement, though a monolayer's are those of the lone sheet. A crystal's have r²SCAN's shift from spin–orbit coupling, which nothing else has, and a glass's lie in the tails of its bands. No energy has vibrations or temperature.", "known_errors": "Against 10 measured activation energies of H₂'s reaction with dangling bonds and of the H's loss, with zero-point terms, HSE06 was 0.35 eV off on average (16% of their size). That missed our marks, but beat predicting no change between like cases. The others' mean misses were: HISS 0.36 eV (17%), r²SCAN 0.39 eV (18%). At the Si and Ge of a channel, its barriers counted from H₂ in the gas were on average 0.33 eV too low (21%), and its energies to free an H atom 0.48 eV too high (18%). Some of the measured barriers count from H₂ dissolved in the oxide, which could move that first error by 0.1 eV (6%) either way. Those are all in Si, SiGe, SiC or SiO₂, and no other material's, passivant's or step's energy was checked. r²SCAN's anharmonic X–H stretches were on average 2.6% from 12 measured ones, some of them on free surfaces. That failed our check, as it did no better between like cases than predicting no change. Against 10 measured levels of dangling bonds at Si and SiC under SiO₂, HSE06 was 0.58 eV off on average (28% of the gap). That failed our check, as it did no better between like cases than predicting no change. On Si its +1/0 levels were on average 0.31 eV too low (28%), and its 0/−1 levels 0.13 eV too high (12%). On SiC those of a C adatom over a second-layer C, which may not be the measured centre, were 2.01 eV too high (62%). Against 46 measured levels of main-group defects in bulk crystals, placed in the middle of such stacks' channels, HSE06 gave a value for 43, and was 0.13 eV off on average (7% of the gap). That missed our marks, but beat predicting no change between like cases. Against 24 measured levels of transition metals placed likewise, HSE06 was 0.18 eV off on average (13% of the gap). That passed our check. Against 9 measured levels in insulators, which are less surely assigned, HSE06 gave a value for 7, and was 0.54 eV off on average (8% of the insulator's calculated gap), mostly too low. That missed our marks, but beat predicting no change between like cases. Against 36 measured valence offsets at insulators, HSE06 was 0.73 eV off on average (36% of their size), mostly too low. That missed our marks, but beat predicting no change between like cases. HSE06's isotropic hyperfine couplings were a median of 22% from 9 measured ones. That missed our marks, but beat predicting no change between like cases. This stack's HSE06 barrier for holes from amorphous InGaZnO₄ into amorphous SiO₂, as a mean over its interfaces, is 0.81 eV (51%) under one laboratory's measurement. A 4×4 k-mesh moved r²SCAN's formation energies of seven defects by up to 0.03 eV (about 1%) in a stack on Si that is 12 Å wide, and a Si vacancy's by 0.18 eV (about 5%) in one of 11 Å. The search for forms had one round unless the method says two, and it can miss a lower one, above all in a glass. After one round, a harder search put some charge over 0.1 eV lower in r²SCAN in 18 of 70 random defects, by 0.55 eV on average (19% of those formation energies) and up to 1.3. After two, a third round did so in 8 of 50 others, by 0.47 eV on average (23% of those formation energies) and up to 1.0. A state with fewer than two unpaired electrons had our DFT code's light search for lower electronic states, and its standard one lowered none of 180 such states. In 139 defects, VASP's r²SCAN levels on the same structures differed by 0.02 eV on average (0.8% of the first layer's HSE06 gap). In 73 cases drawn at random, a wider search from another seed found a passivated form over 0.1 eV lower in r²SCAN for 21, by up to 3.44 eV (74% of its binding energy). In 69 cases, VASP's r²SCAN binding energy on the same structures differed by 0.03 eV on average (0.5%).", "notes": ["At a level outside the gap of amorphous InGaZnO₄, one of the two charges would in time give its carrier to those bands. It stays at the defect here, since this thin cell's gap is wider or its own atoms hold it.", "Bare: In r²SCAN charge +1 lies 1.33 eV lower, by its relaxation alone, once the defect has moved to a site nearby, which isn't counted here.", "Bare: The defect may have further levels in its own layer's wider gap, since a charge whose orbital lies in the bands of amorphous InGaZnO₄ can't be kept on it here.", "With the passivant: In HSE06 these atoms have left their sites in the clean stack, by up to 1.8 Å: in charge +2, In30. The energies and levels of such a charge include that rearrangement.", "With the passivant: In charge 0 the atoms ended in different forms in HSE06 and r²SCAN, so part of their difference is one of structure.", "With the passivant: The defect may have further levels in its own layer's wider gap, since a charge whose orbital lies in the bands of amorphous InGaZnO₄ can't be kept on it here."], "conventions": "Edges, levels and orbitals count from each functional's own valence edge of amorphous InGaZnO₄, where that layer comes nearest to the bare defect. A built-in field makes that edge vary with depth, which moves any energy that changes the charge. A binding energy is what it takes to remove the passivant, and a reaction energy is negative where passivation gives energy off. An energy at an edge or at mid-gap has the Fermi level there in amorphous InGaZnO₄, and each defect in its lowest held charge. Atoms keep their numbers in the clean stack, added ones follow those, and z runs across the layers. Each near atom is at its periodic image nearest the defect, so a bond may cross the cell's edge. An IAO charge is an atom's charge in our DFT code's intrinsic atomic orbitals.", "band_edges_eV": {"HSE06": {"amorphous InGaZnO₄": {"valence": 0.0, "conduction": 2.62}, "amorphous SiO₂": {"valence": -0.48, "conduction": 6.99}}, "HISS": {"amorphous InGaZnO₄": {"valence": 0.0, "conduction": 3.55}, "amorphous SiO₂": {"valence": -0.62, "conduction": 7.92}}, "TASK": {"amorphous InGaZnO₄": {"valence": 0.0, "conduction": 2.47}, "amorphous SiO₂": {"valence": -0.69, "conduction": 7.81}}, "r²SCAN": {"amorphous InGaZnO₄": {"valence": 0.0, "conduction": 1.51}, "amorphous SiO₂": {"valence": -0.5, "conduction": 5.86}}}, "binding_energy_eV": {"against a free H atom and a free F atom": {"with both in charge +2": {"HSE06": 8.48, "HISS": 8.7, "r²SCAN": 8.79}, "with both in charge 0": {"HSE06": 7.59, "HISS": 7.96, "r²SCAN": 8.01}, "at the valence edge": {"HSE06": 8.48, "HISS": 8.7, "r²SCAN": 8.79}, "at mid-gap": {"HSE06": 8.48, "HISS": 8.7, "r²SCAN": 8.79}, "at the conduction edge": {"HSE06": 8.48, "HISS": 8.7, "r²SCAN": 8.79}}}, "reaction_energy_at_mid-gap_eV": {"exchanging atoms with H₂ molecules and F₂ molecules": {"HSE06": -5.44, "HISS": -5.79, "r²SCAN": -5.6}, "from HF": {"HSE06": -2.54, "HISS": -2.75, "r²SCAN": -2.79}}, "effect on the gap of amorphous InGaZnO₄": {"bare, it has the charge +2 across the gap, as a fixed charge or an ionised donor; with the passivant, it has the charge +2 across the gap, as a fixed charge or an ionised donor": ["HSE06", "HISS", "r²SCAN"], "bare, it has a deep level in the gap; with the passivant, it has the charge +2 across the gap, as a fixed charge or an ionised donor": ["TASK"]}, "lowest_held_charges_as_the_Fermi_level_rises_through_that_gap": {"bare": {"HSE06": ["+2"], "HISS": ["+2"], "TASK": ["+2", "0"], "r²SCAN": ["+2"]}, "passivated": {"HSE06": ["+2"], "HISS": ["+2"], "TASK": ["+2"], "r²SCAN": ["+2"]}}, "charge_transition_levels_eV": {"bare": {"+2/+1, which are never the lowest together in HSE06": {"HSE06": 5.02, "HISS": 5.76, "TASK": 3.67, "r²SCAN": 3.9}, "+2/0": {"HSE06": 3.17, "HISS": 3.79, "TASK": 2.11, "r²SCAN": 2.22}, "+1/0, which are never the lowest together in HSE06": {"HSE06": 1.32, "HISS": 1.82, "TASK": 0.55, "r²SCAN": 0.54}}, "passivated": {"+2/0": {"HSE06": 3.61, "HISS": 4.16, "TASK": 2.57, "r²SCAN": 2.61}}}, "agreement_of_the_functionals": {"spread_of_the_binding_energy_at_mid-gap": "0.31 eV, or 4% of HSE06's binding energy", "all_give_the_reaction_with_the_elements_one_sign": true}, "bare_at_mid-gap_in_HSE06": [{"charge": "+2", "net_spin_moment_mu_B": 0, "atoms": [{"atom": "Si174", "bonds_angstrom": {"O116": 1.56, "O243": 1.568, "O244": 1.67, "O207": 1.736}, "bond_angles_degrees": [87.2, 101.4, 111.1, 115.1, 118.9, 120.4], "iao_charge": 1.78, "iao_charge_in_the_clean_stack": 1.8}, {"atom": "Si149", "bonds_angstrom": {"O194": 1.606, "O200": 1.613, "O107": 1.628, "O176": 1.65}, "bond_angles_degrees": [99.2, 105.1, 109.3, 110.6, 115.1, 116.1], "iao_charge": 1.75, "iao_charge_in_the_clean_stack": 1.76}, {"atom": "Zn56", "bonds_angstrom": {"O63": 1.975, "O67": 2.017, "O130": 2.095, "O107": 2.168, "O194": 2.193}, "iao_charge": 1.55, "iao_charge_in_the_clean_stack": 1.55}, {"atom": "Ga11", "bonds_angstrom": {"O61": 1.808, "O178": 1.845, "O65": 1.864, "O205": 1.873}, "bond_angles_degrees": [86.4, 97.6, 101.2, 116.2, 117.9, 129.6], "iao_charge": 1.08, "iao_charge_in_the_clean_stack": 1.05}, {"atom": "O176", "bonds_angstrom": {"Si149": 1.65, "Si147": 1.657}, "bond_angles_degrees": [144.0], "iao_charge": -0.91, "iao_charge_in_the_clean_stack": -0.86}, {"atom": "In25", "bonds_angstrom": {"O83": 2.045, "O188": 2.059, "O203": 2.108, "O202": 2.122, "O123": 2.148}, "iao_charge": 1.19, "iao_charge_in_the_clean_stack": 1.19}, {"atom": "O184", "bonds_angstrom": {"Si151": 1.6, "Zn52": 1.988, "In30": 2.306}, "bond_angles_degrees": [99.2, 117.4, 137.6], "iao_charge": -0.98, "iao_charge_in_the_clean_stack": -1.01}, {"atom": "In30", "bonds_angstrom": {"O127": 2.028, "O107": 2.04, "O123": 2.129, "O184": 2.306, "O244": 2.332}, "iao_charge": 1.33, "iao_charge_in_the_clean_stack": 1.3}], "distances_across_the_defect_angstrom": {"Si149–Zn56": 2.85, "Si174–Zn56": 3.97, "Si174–Si149": 4.84}, "new_bonds_angstrom": {"Ga9–O231": 2.12, "In30–O184": 2.31, "In30–O244": 2.33, "Zn49–O61": 2.09, "Zn49–O202": 2.13, "Zn53–O123": 2.06, "Zn54–O108": 2.17, "Zn56–O107": 2.17, "Si149–O176": 1.65, "Si174–O207": 1.74}, "broken_bonds_angstrom": {"Ga11–O176": 3.26, "In25–O184": 2.7, "In30–O176": 3.27, "Zn49–O100": 3.2, "Zn49–O178": 2.78, "Zn53–O207": 2.33, "Zn54–O61": 3.5}, "largest_move_of_a_host_atom_angstrom": {"within 5 Å": 1.6, "beyond": 0.99}, "included_correction_for_periodic_images_eV": 0.31}], "passivated_in_HSE06": [{"charge": "+2", "net_spin_moment_mu_B": 0, "atoms": [{"atom": "H246", "bonds_angstrom": {"O123": 0.988}, "iao_charge": 0.38}, {"atom": "F247", "bonds_angstrom": {"Si174": 1.586}, "iao_charge": -0.54}, {"atom": "Si174", "bonds_angstrom": {"F247": 1.586, "O116": 1.591, "O243": 1.601, "O244": 1.636}, "bond_angles_degrees": [106.3, 108.3, 108.4, 110.1, 110.4, 113.3], "iao_charge": 1.86, "iao_charge_in_the_clean_stack": 1.8}, {"atom": "Si149", "bonds_angstrom": {"O107": 1.61, "O200": 1.613, "O194": 1.625, "O176": 1.64}, "bond_angles_degrees": [103.5, 106.4, 107.1, 108.9, 109.8, 120.7], "iao_charge": 1.78, "iao_charge_in_the_clean_stack": 1.76}, {"atom": "Zn56", "bonds_angstrom": {"O63": 1.922, "O194": 1.954, "O67": 1.971, "O130": 2.015}, "bond_angles_degrees": [78.5, 86.0, 93.0, 107.0, 119.9, 153.6], "iao_charge": 1.55, "iao_charge_in_the_clean_stack": 1.55}, {"atom": "Ga11", "bonds_angstrom": {"O61": 1.768, "O65": 1.853, "O178": 1.879, "O205": 1.886}, "bond_angles_degrees": [85.4, 95.9, 101.2, 105.5, 125.6, 129.9], "iao_charge": 1.07, "iao_charge_in_the_clean_stack": 1.05}, {"atom": "O176", "bonds_angstrom": {"Si149": 1.64, "Si147": 1.642}, "bond_angles_degrees": [138.2], "iao_charge": -0.92, "iao_charge_in_the_clean_stack": -0.86}, {"atom": "In25", "bonds_angstrom": {"O202": 2.033, "O83": 2.048, "O203": 2.131, "O188": 2.136, "O123": 2.151}, "iao_charge": 1.23, "iao_charge_in_the_clean_stack": 1.19}], "distances_across_the_defect_angstrom": {"Si149–Zn56": 3.27, "Si174–Zn56": 3.47, "Si174–Si149": 4.11}, "new_bonds_angstrom": {"In30–O86": 2.48, "In30–O184": 2.14, "Zn53–O123": 2.28, "Zn54–O108": 2.14, "O123–H246": 0.99, "Si149–O176": 1.64, "Si174–F247": 1.59}, "broken_bonds_angstrom": {"Ga11–O176": 3.12, "In25–O184": 2.99, "In30–O123": 3.51, "In30–O176": 3.73, "Zn54–O61": 3.08}, "largest_move_of_a_host_atom_angstrom": {"within 5 Å": 1.76, "beyond": 0.73}, "included_correction_for_periodic_images_eV": 0.27, "near_atoms_angstrom": {"F247": [0.34, -0.16, 0.29], "Si174": [1.28, -1.35, -0.16], "Zn56": [-0.11, 1.18, -2.08], "O107": [-1.76, -1.67, -0.85], "O194": [-1.95, 0.89, -1.5], "O243": [1.6, -1.18, -1.72], "Si149": [-2.67, -0.35, -0.72], "O244": [0.53, -2.76, 0.2], "O200": [-2.77, 0.07, 0.83], "O63": [1.74, 1.63, -1.79], "O116": [2.63, -1.34, 0.69], "H246": [-0.97, -1.9, -2.29], "O177": [1.83, 3.23, 0.21], "O123": [-0.49, -2.14, -3.12], "O130": [0.47, 0.57, -3.91], "In36": [2.54, 0.16, -3.12], "O67": [-0.99, 2.79, -2.78], "O97": [2.95, 0.04, 2.8], "In30": [-2.11, -3.57, -0.36], "O179": [-0.62, 4.08, 0.96], "O176": [-4.02, -0.62, -1.61], "Si175": [1.0, 4.2, 1.2], "Ga14": [-0.55, -0.8, -4.47], "O61": [-2.28, -0.72, -4.94], "O202": [-2.63, -4.07, -2.62], "O65": [-3.89, 1.81, -3.62], "Si147": [5.41, -1.04, -1.35], "In25": [-1.04, -4.07, -3.88], "Ga11": [-3.72, 0.24, -4.59], "O83": [1.0, -4.31, -3.95], "O203": [-2.09, -3.44, -5.62], "O188": [-1.1, 5.0, -4.8], "O178": [-5.08, -1.02, -4.89], "O205": [-4.24, 0.97, -6.25]}}, {"charge": "0", "net_spin_moment_mu_B": 0, "atoms": [{"atom": "H246", "bonds_angstrom": {"Si174": 1.463}, "iao_charge": -0.27}, {"atom": "F247", "bonds_angstrom": {"Si149": 1.593}, "iao_charge": -0.55}, {"atom": "Si174", "bonds_angstrom": {"H246": 1.463, "O116": 1.599, "O243": 1.606, "O244": 1.615}, "bond_angles_degrees": [102.1, 109.1, 109.4, 110.7, 112.5, 113.0], "iao_charge": 1.62, "iao_charge_in_the_clean_stack": 1.8}, {"atom": "Si149", "bonds_angstrom": {"O107": 1.576, "O200": 1.58, "F247": 1.593, "O194": 1.641}, "bond_angles_degrees": [102.3, 106.5, 107.8, 112.2, 112.8, 114.4], "iao_charge": 1.83, "iao_charge_in_the_clean_stack": 1.76}, {"atom": "Zn56", "bonds_angstrom": {"O63": 1.948, "O130": 1.978, "O67": 1.979, "O194": 1.982}, "bond_angles_degrees": [78.1, 85.9, 96.4, 113.7, 136.2, 136.4], "iao_charge": 1.54, "iao_charge_in_the_clean_stack": 1.55}, {"atom": "In30", "bonds_angstrom": {"O107": 2.0, "O127": 2.029, "O123": 2.102, "O176": 2.178}, "bond_angles_degrees": [96.8, 100.6, 109.7, 110.1, 112.0, 124.5], "iao_charge": 1.33, "iao_charge_in_the_clean_stack": 1.3}, {"atom": "O202", "bonds_angstrom": {"Si157": 1.612, "In25": 2.093}, "bond_angles_degrees": [122.2], "iao_charge": -0.93, "iao_charge_in_the_clean_stack": -0.91}], "distances_across_the_defect_angstrom": {"Si149–Zn56": 3.08, "Si174–Zn56": 3.3, "Si174–Si149": 3.52}, "new_bonds_angstrom": {"Si149–F247": 1.59, "Si174–H246": 1.46}, "broken_bonds_angstrom": {"In30–O202": 2.91}, "largest_move_of_a_host_atom_angstrom": {"within 5 Å": 0.86, "beyond": 0.45}, "included_correction_for_periodic_images_eV": 0.0}], "hydrogen's_vibrations_in_r²SCAN": {"charge": "+2", "stretches_with_only_that_bond's_atoms_moving_per_cm": [{"bond": "O123–H246", "length_angstrom": 0.993, "with_H": {"harmonic": 3154, "anharmonic_fundamental": 2782}, "with_D": {"harmonic": 2296, "anharmonic_fundamental": 2104}}]}, "higher_forms_with_the_passivant": {"charge +2": {"r²SCAN": [{"eV_higher": 0.92, "net_spin_moment_mu_B": 0, "new_bonds_angstrom": {"In28–O127": 2.31, "Zn53–O196": 2.12, "Zn54–O108": 2.18, "O123–H246": 0.99, "Si149–F247": 1.62, "Si174–O207": 1.75}, "broken_bonds_angstrom": {"In28–O207": 2.88, "Zn53–O243": 2.63, "Zn54–O61": 2.84}}, {"eV_higher": 1.22, "net_spin_moment_mu_B": 0, "new_bonds_angstrom": {"Zn54–O108": 2.19, "O123–H246": 0.98, "Si149–F247": 1.81, "Si174–F247": 1.75}, "broken_bonds_angstrom": {"Zn54–O61": 2.81}}, {"eV_higher": 2.38, "net_spin_moment_mu_B": 0, "new_bonds_angstrom": {"Zn54–O108": 2.21, "Si149–F247": 1.74, "Si174–F247": 1.8, "O194–H246": 1.04}, "broken_bonds_angstrom": {"Ga1–O194": 2.69, "Ga11–O176": 2.35, "Zn54–O61": 2.84}}]}, "charge 0": {"r²SCAN": [{"eV_higher": 0.05, "net_spin_moment_mu_B": 0, "new_bonds_angstrom": {"Si149–F247": 1.6, "Si174–H246": 1.47}}, {"eV_higher": 0.78, "net_spin_moment_mu_B": 0, "new_bonds_angstrom": {"Ga9–O231": 2.19, "Ga14–H246": 1.78, "In26–O202": 2.31, "Zn56–H246": 1.72, "Si149–F247": 1.61, "Si174–O207": 1.75}, "broken_bonds_angstrom": {"In30–O202": 3.18}}]}}, "binding_energy_in_a_second_code_eV": {"about": "r²SCAN single points on the same structures, against a free H atom and a free F atom, with both cells in charge 0 and no correction for their images.", "VASP 6.6.1": 7.98, "our DFT code": 8.01}, "run_times": ["r²SCAN relaxation in our DFT code, 36 runs (244 to 246 atoms): 102 to 646 s each on 16 vCPUs (AMD EPYC, Intel Xeon).", "search of the defect's forms with the learned potential PET-MAD, 4 runs (244 to 246 atoms): 280 to 472 s each on 16 vCPUs (AMD EPYC, Intel Xeon).", "r²SCAN single point with a search for lower states in our DFT code, 8 runs (244 to 246 atoms): 126 to 373 s each on 16 vCPUs (AMD EPYC, AMD EPYC 9755).", "r²SCAN rough single points on the proposed forms in our DFT code, 9 runs (244 to 246 atoms): 20 to 251 s each on 16 vCPUs (AMD EPYC, Intel Xeon).", "relaxations with a learned potential, and not DFT, 10 runs (244 to 246 atoms): 4 to 17 s each on one shared H100.", "HSE06 relaxation in our DFT code, 3 runs (244 to 245 atoms): 20 to 29 s each on one H200.", "HSE06 single point with a search for lower states in our DFT code, 4 runs (244 to 245 atoms): 37 to 43 s each on one H200.", "HSE06 relaxation in our DFT code (244 atoms): 19 s on one H100.", "HISS single point with a search for lower states in our DFT code, 3 runs (244 to 245 atoms): 61 to 63 s each on one H200.", "HISS single point with a search for lower states in our DFT code (244 atoms): 62 s on one H100.", "TASK single point with a search for lower states in our DFT code, 6 runs (244 to 246 atoms): 119 to 314 s each on 16 vCPUs (AMD EPYC, Intel Xeon).", "HSE06 relaxation in our DFT code, 3 runs (246 atoms): 722 to 1,346 s each on 16 vCPUs (AMD EPYC, Intel Xeon).", "HSE06 single point with a search for lower states in our DFT code, 2 runs (246 atoms): 645 to 918 s each on 32 vCPUs (AMD EPYC).", "HISS single point with a search for lower states in our DFT code, 2 runs (246 atoms): 710 to 793 s each on 32 vCPUs (AMD EPYC).", "r²SCAN displacements of hydrogen in our DFT code (246 atoms): 533 s on 16 vCPUs (Intel Xeon)."]}